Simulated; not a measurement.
{"property": "core-level binding energies and their shifts (XPS)", "molecule": "HCN", "molecule_name": "hydrogen cyanide", "structure_from": "One conformer of a single free molecule, which r²SCAN+rVV10 in our DFT code relaxed from the learned potential OrbMol's. Some such vapours are largely dimers, and some of these compounds may never have been made.", "definition": "A binding energy is the energy that takes one electron out of that atom's core shell, with the other electrons relaxed and the nuclei held, as in the main line of an X-ray photoelectron spectrum (XPS). It counts from the vacuum level. A shift is this line less the other, so that a positive one is a higher binding energy. Its initial-state part is the change in the depth of the shell's Kohn–Sham level without a hole, and its final-state part is the rest, which is negative where the hole is better screened. Satellites, multiplets and vibrations are left out.", "method": "Plane-wave PAW DFT in VASP 6.6.1, in r²SCAN, HSE06, RPBE and PBEsol, all on that one structure, with a cutoff of 450 eV, real-space projectors, Gaussian smearing of 0.05 eV and a cube 13 Å wide, with the Coulomb kernel cut off. The PAW files are C, N_GW and H. Each energy is the difference of two self-consistent total energies, with and without the hole (ΔSCF). The hole is spherical and has no spin, and the rest of the core is frozen. The runs have no spin. The electron leaves the molecule. With a hole the bands' fillings are held, with few or no empty bands, so VASP's warnings of too few bands and of their order are expected. The energy is minimised until a step gains under 3 meV, or for at most 40 steps (twice, if those still gain over 30), in PBEsol from the ground state's orbitals, and then in each other functional from the last one's. That aims at the state which grows out of the ground state, though where the hole pulls an empty level down, electrons can drift into it. Charges are Bader's, from critic2, and count the hole's own. They're only a rough guide to a shift, since a hole makes its atom's basin swell, and the border between two atoms of one element moves easily.", "scale": "The calculation gives only differences, so each functional is made to match one measured line of each element, which no shift depends on: C 1s at 290.84 eV in CH4 gas (as given by Wang and Chong, 2025); N 1s at 405.52 eV in NH3 gas (as given by Jana and Herbert, 2023).", "known_errors": "Our lab check was on free molecules. r²SCAN missed 90 measured shifts between two gases or two atoms of one by 0.14 eV on average, or 7% of their mean size (HSE06 by 0.16 eV, RPBE by 0.21 eV and PBEsol by 0.17 eV), and by 0.8 at most, and had the right sign in 86 of the 86 of 0.2 eV or more. That met our own marks. On the molecules by which we chose the PAW files, r²SCAN's shifts differed on average from those of all-electron PySCF, whose whole core relaxes, by 0.05 eV for C (1%; 10 molecules; 0.03 eV in the final-state part alone) and 0.04 eV for N (1%; 8 molecules; 0.02 eV in the final-state part alone). A line also depends on its structure: bonds 0.02 Å shorter moved one molecule's Hf 4f by 0.22 eV.", "second_code": "PySCF repeated the shifts on the same structures, also with a spherical hole that has no spin, but always in the line's own shell, and with the whole core relaxed. Its r²SCAN has all electrons, scalar relativity (X2C), and Dyall's triple-zeta basis, with its core functions on the hole's atom. That missed 84 of our check's measured shifts by 0.14 eV on average, or 7%, where VASP's r²SCAN missed them by 0.13. Its CCSD(T) correlates the valence of a Hartree–Fock state, in which our own script holds the hole as a fixed potential. It has no relativity, and def2-TZVP, which is uncontracted on the hole's atom. That missed 59 of our check's measured shifts by 0.07 eV on average, or 3%, where VASP's r²SCAN missed them by 0.10.", "lines": [{"line": "C 1s", "atom": "C1", "which_is": "C bonded to H and N", "atoms_like_it_with_itself": 1, "bond_lengths_ang": {"H": [1.07], "N": [1.15]}, "binding_energy_eV": {"r²SCAN": 293.52, "HSE06": 293.54, "RPBE": 293.36, "PBEsol": 293.56}, "shifts": [{"from": "free CH4's C bonded to 4 H", "eV": {"r²SCAN": 2.67, "HSE06": 2.7, "RPBE": 2.52, "PBEsol": 2.72}, "initial-state_part_in_r²SCAN_eV": 2.08, "final-state_part_in_r²SCAN_eV": 0.59}], "that_shift_in_PySCF": {"eV": {"r²SCAN": 2.69, "CCSD(T)": 2.6}}, "in_r²SCAN": {"bader_charge_without_and_with_the_hole_e": [0.89, -0.09]}}, {"line": "N 1s", "atom": "N2", "which_is": "N bonded to C", "atoms_like_it_with_itself": 1, "bond_lengths_ang": {"C": [1.15]}, "binding_energy_eV": {"r²SCAN": 406.67, "HSE06": 406.76, "RPBE": 406.6, "PBEsol": 406.78}, "shifts": [{"from": "free NH3's N bonded to 3 H", "eV": {"r²SCAN": 1.15, "HSE06": 1.24, "RPBE": 1.08, "PBEsol": 1.26}, "initial-state_part_in_r²SCAN_eV": 1.22, "final-state_part_in_r²SCAN_eV": -0.07}], "that_shift_in_PySCF": {"eV": {"r²SCAN": 1.18, "CCSD(T)": 1.25}}, "in_r²SCAN": {"bader_charge_without_and_with_the_hole_e": [-1.15, -0.86]}}], "agreement_of_the_functionals": {"shifts_whose_sign_they_agree_on": 2, "shifts_whose_sign_they_disagree_on": 0, "their_mean_span": "0.19 eV, or 10% of the shifts' mean size"}, "structure": {"about": "In Å. The atoms with lines are numbered.", "atoms": ["C1 0.00 0.00 0.00", "N2 1.00 0.57 0.06", "H -0.93 -0.53 -0.05"]}, "run_times": ["a molecule's ground state and core hole in PySCF, in r²SCAN, 2 runs (3 atoms): 5 to 10 s each on 16 vCPUs (AMD EPYC).", "a molecule's ground state and core hole in PySCF, in CCSD(T), 2 runs (3 atoms): 9 to 12 s each on 16 vCPUs (AMD EPYC)."]}